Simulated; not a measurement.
{"series": "Knocking atoms off a rearranged form of bare monoclinic HfO₂(001), then modified (O replaced by 2 Br: 1 in the cell, or 0.9 per nm²), along the normal", "what_changes": "the kicked atoms", "about": "These values are gathered from the members' own records, and the series may have further members that aren't given here. A pair of members is compared in the methods that have both. The methods disagree on it if two put it in opposite orders, each by more than any stated margin, and it's otherwise too close to tell if one is within that margin. Signs are counted likewise. A percentage is null where the mean size is within the margin. Agreement between methods doesn't show that they're right.", "quantities": [{"quantity": "the least kick that takes it off, in eV", "methods_and_checks": ["Molecular dynamics in r²SCAN in VASP, on few k-points, with each threshold found to within 3%. Where surfaces are compared, each has one site, chosen for its few bonds to the host, and beside a foreign atom if any is. It needn't be the easiest site. A group's atoms all get the same velocity, and the threshold for a recoil of just one of them could be quite different. A sample was searched again in other functionals. Three thresholds in r²SCAN were checked against electron-beam damage. A threshold's largest part is the energy to free an atom, which was checked by 24 elements' cohesive energies, without zero-point or spin–orbit terms. In r²SCAN those are a mean of 0.36 eV (6%) off, and the differences between elements 0.51 eV (25%), of which 94% have the right sign. The three thresholds meet the marks that were set beforehand, and those differences miss theirs, of 20%. Neither check has a surface of this sort, so it's unchecked."], "members": [{"member": "Br from atom 95, with 3 bonds to Hf", "r²SCAN": 6.06}, {"member": "Br from atom 96, with 1 bond to Hf", "note": "Its own record lists doubts.", "r²SCAN": 5.92}, {"member": "Hf from atom 87, with 6 bonds to Br and O", "note": "HfO₂ leaves. It probably has to squeeze past another atom. After a weaker kick it comes back while moving fast sideways, and might then bounce off. Its own record lists doubts.", "r²SCAN": 14.6}, {"member": "HfBr from atom 85, with 5 bonds to Br and O", "note": "HfBrO₂ leaves. After a weaker kick it comes back while moving fast sideways, and might then bounce off. Its own record lists doubts.", "r²SCAN": 21.4}, {"member": "HfBr from atom 87, with 7 bonds to Hf and O", "note": "HfBrO₂ leaves. After a weaker kick it comes back while moving fast sideways, and might then bounce off. Its own record lists doubts.", "r²SCAN": 20.5}, {"member": "HfBr₂ from atom 85, with 6 bonds to Hf and O", "note": "HfBr₂O leaves. After a weaker kick it comes back while moving fast sideways, and might then bounce off. Its own record lists doubts.", "r²SCAN": 30.9}]}, {"quantity": "the frozen removal energy, in eV", "methods_and_checks": ["In VASP, on few k-points. The energy to take the kicked atoms far away with every atom frozen, theirs and the slab's, as single points on the r²SCAN structure. The slab and the free atoms are each neutral, and each the lowest that a few starting spins led to. The other methods start from r²SCAN's electronic states, and only rVV10 has long-range dispersion. Nothing relaxes, so it's more than a desorption energy. It can't be measured."], "members": [{"member": "Br from atom 95, with 3 bonds to Hf", "r²SCAN": 5.53, "r²SCAN+rVV10": 5.71, "PBEsol": 5.53, "RPBE": 4.79, "HSE06": 5.33}, {"member": "Br from atom 96, with 1 bond to Hf", "note": "Its own record lists doubts.", "r²SCAN": 5.09, "r²SCAN+rVV10": 5.25, "PBEsol": 5.13, "RPBE": 4.52, "HSE06": 4.93}, {"member": "Hf from atom 87, with 6 bonds to Br and O", "note": "Its own record lists doubts.", "r²SCAN": 23.61, "r²SCAN+rVV10": 23.92, "PBEsol": 23.69, "RPBE": 21.34, "HSE06": 23.72}, {"member": "HfBr from atom 85, with 5 bonds to Br and O", "note": "Its own record lists doubts.", "r²SCAN": 18.79, "r²SCAN+rVV10": 19.25, "PBEsol": 18.8, "RPBE": 16.61, "HSE06": 18.62}, {"member": "HfBr from atom 87, with 7 bonds to Hf and O", "note": "Its own record lists doubts.", "r²SCAN": 21.55, "r²SCAN+rVV10": 22.06, "PBEsol": 21.61, "RPBE": 19.01, "HSE06": 21.34}, {"member": "HfBr₂ from atom 85, with 6 bonds to Hf and O", "note": "Its own record lists doubts.", "r²SCAN": 19.98, "r²SCAN+rVV10": 20.62, "PBEsol": 19.78, "RPBE": 17.16, "HSE06": 19.73}], "agreement": {"margin": 0.1, "all methods": {"on_each_member's_sign": {"agree": 6, "disagree": 0}, "on_each_pair's_order": {"agree": 15, "disagree": 0}}, "r²SCAN+rVV10 against r²SCAN": {"on_each_member's_sign": {"agree": 6, "disagree": 0}, "on_each_pair's_order": {"agree": 15, "disagree": 0}, "mean_difference": 0.377, "mean_absolute_difference_as_percent_of_the_mean_size": 2.4, "mean_absolute_difference_in_changes_between_members_as_percent_of_their_mean_size": 2.5}, "PBEsol against r²SCAN": {"on_each_member's_sign": {"agree": 6, "disagree": 0}, "on_each_pair's_order": {"agree": 15, "disagree": 0}, "mean_difference": -0.00167, "mean_absolute_difference_as_percent_of_the_mean_size": 0.4, "mean_absolute_difference_in_changes_between_members_as_percent_of_their_mean_size": 1.1}, "RPBE against r²SCAN": {"on_each_member's_sign": {"agree": 6, "disagree": 0}, "on_each_pair's_order": {"agree": 15, "disagree": 0}, "mean_difference": -1.85, "mean_absolute_difference_as_percent_of_the_mean_size": 11.8, "mean_absolute_difference_in_changes_between_members_as_percent_of_their_mean_size": 11.8}, "HSE06 against r²SCAN": {"on_each_member's_sign": {"agree": 6, "disagree": 0}, "on_each_pair's_order": {"agree": 15, "disagree": 0}, "mean_difference": -0.147, "mean_absolute_difference_as_percent_of_the_mean_size": 1.2, "mean_absolute_difference_in_changes_between_members_as_percent_of_their_mean_size": 1.4}}}]}